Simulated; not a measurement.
{"formula": "PdSiSe3", "space_group": "C2/m", "property": "spin–orbit splittings at the band edges", "method": {"name": "r²SCAN with spin–orbit coupling", "program": "dft", "known_error": "In our tests on 11 semiconductors with no atom heavier than tellurium, r²SCAN's split-off energies were typically 5% under the measured ones (in Carrier and Wei, arXiv:cond-mat/0403409), while its gaps are usually too narrow, and its spin splittings have had only one test against measurement (Sakano et al., arXiv:1205.3005)."}, "notes": ["The bands, and so the gap, were made self-consistent with spin–orbit coupling, with no atom moved.", "The crystal has an inversion, which with time reversal keeps every level twofold, so no band's spins are split.", "Coordinates of k are in the reciprocal axes of the conventional cell.", "The remaining notes are on the crystal's structure and ground state.", "The gap in r²SCAN+rVV10 is typically 20 to 30% too narrow, by our tests."], "caution": "The crystal's structure or ground state is in some doubt; see the notes after the results.", "values": {"r²SCAN_gap_without_the_coupling_eV": 1.15, "r²SCAN_gap_with_the_coupling_eV": 1.14, "valence_top_at": "near k = (0.17, 0, 0.46)", "conduction_bottom_at": "near k = (0.02, 0.23, −0.5)", "valence_spin_splitting_meV": 0, "valence_spin_splitting_coefficient_α_eV_Å": 0, "conduction_spin_splitting_meV": 0, "conduction_spin_splitting_coefficient_α_eV_Å": 0}, "structure": {"cell": {"a": 14.611, "b": 3.579, "c": 9.483, "beta": 105.62}, "sites": [["Pd", "4i", 0.1099, 0, 0.4717], ["Si", "4i", 0.4145, 0, 0.1965], ["Se", "4i", 0.1286, 0, 0.9604], ["Se", "4i", 0.321, 0, 0.3548], ["Se", "4i", 0.4242, 0, 0.7116]], "relaxed_in": "r²SCAN+rVV10", "starting_structure": "a calculated one from the Alexandria database"}, "ground_state": {"method": "r²SCAN+rVV10", "program": "dft", "energy_above_hull_meV_per_atom": 0, "magnetic_order": "none"}, "notes_on_the_results": {"notes": ["Without the coupling, neither edge is a threefold level that lies clear of the other bands, so no split-off energy is given.", "The remaining notes are on the crystal's structure and ground state.", "The crystal's relaxation moved far from the starting structure."]}, "run_times": {"this_property": ["r²SCAN single point, 2 runs (10 atoms): 13 s (60 k-points) and 28 s (180 k-points) on 4 vCPUs (AMD EPYC).", "r²SCAN single point with band energies (10 atoms, 60 k-points, bands at 89 k-points): 10 s on 16 vCPUs (AMD EPYC).", "r²SCAN single point with band energies, 3 runs (10 atoms, 60 k-points): from 11 s (bands at 15 k-points) to 17 s (bands at 41 k-points) on 4 vCPUs (AMD EPYC), summing to 44 s.", "r²SCAN+SOC single point with band energies (10 atoms, 60 k-points, with a search for the band edges over many further k-points): 15 s on 16 vCPUs (AMD EPYC).", "Together these used 12 vCPU-minutes."]}}